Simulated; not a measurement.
{"formula": "Ba2Pd6ZnIn", "space_group": "R-3", "property": "Bader charges", "method": {"name": "r²SCAN, with Bader's analysis of the density", "program": "our DFT code", "known_error": "In our tests on over 100 crystals, our DFT code's and VASP's mean charges of an element differed by 0.01 e in the median, and by about 0.3 e at most, in perchlorates, where our DFT code's match a calculation with all the electrons."}, "notes": ["A Bader charge is not an oxidation state: in a salt it's usually smaller, and in an alloy it also counts how the atoms share the space.", "Our own script averages the atoms' charges, and gives any maximum of the density on a bond between two like atoms of a non-metal or metalloid to those atoms.", "Electrons between the atoms, as in an electride, count as an atom's unless the density has a maximum there."], "structure": {"cell": {"a": 6.833, "c": 16.452}, "sites": [["Ba", "6c", 0, 0, 0.1996], ["Pd", "18f", 0.054, 0.2575, 0.6312], ["Zn", "3a", 0, 0, 0], ["In", "3b", 0, 0, 0.5]], "relaxed_in": "r²SCAN", "starting_structure": "a calculated one from the Alexandria database"}, "values": {"mean_charges_e": {"Ba": 1.29, "Pd": -0.54, "Zn": 0.24, "In": 0.4}, "mean_basin_volumes_Å3": {"Ba": 27.4, "Pd": 21.7, "Zn": 14.6, "In": 22.1}}, "ground_state": {"method": "r²SCAN", "program": "our DFT code", "energy_above_hull_meV_per_atom": 80, "magnetic_order": "none"}, "run_times": {"this_property": ["Our DFT code, r²SCAN single point with Bader charges (10 atoms, 432 k-points): 8 s on 16 vCPUs (AMD EPYC)."]}}